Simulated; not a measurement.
{"formula": "Pt9CuSn2", "space_group": "P4/mmm", "property": "relaxed structure and formation energy", "method": {"name": "r²SCAN", "program": "our DFT code", "known_error": "On alloys and other crystals with few anions or none in our tests, it missed measured formation enthalpies by 0.05 eV per atom and volumes by 1.5% on average. Its competing phases and elements may have used any of our builds. Put on one zero, their energies agreed within 0.13 meV per atom in nine of ten, but about one magnetic run in fifty ended in another state."}, "notes": ["A learned potential took the relaxation's first steps, and DFT finished it. No distortion of lower symmetry was looked for, except any that an order of spins or orbitals brings, so the crystal may be unstable against one.", "The values with spin–orbit coupling rest on a further run, with no atom moved. All the others leave it out. In our tests on six compounds, our DFT code and VASP differed by 0.01 eV per atom on average in the coupling's effect on the formation energy.", "The hull is built from a list of measured and predicted phases of these elements, in the same method. Most of those were relaxed by a learned potential and then loosely by DFT, which in a few left the potential's cell as it was.", "In our tests the cohesive energies of 22 transition metals missed by 0.4 eV per atom on average, and a compound carries its elements' errors in proportion.", "The states at the Fermi level are averaged over about 0.1 eV.", "A label such as Pt1 counts that element's sites, in the structure's order.", "The formation energy is relative to fcc Pt, fcc Cu and grey Sn.", "Our list of phases has no other structure of this formula, so none was compared.", "r²SCAN puts grey tin, the reference for Sn, about 0.1 eV per atom too far below white tin, the metal (against the real difference in Mehl et al., arXiv:2010.07168). So a metal's formation energy can be about 0.1 eV too high for each Sn atom, as our fit to measured intermetallics also finds, with a wide scatter. That changes its energy above the hull only where elemental Sn is a competing phase."], "values": {"formation_energy_eV_per_atom": -0.285, "energy_above_hull_meV_per_atom": 24, "cohesive_energy_eV_per_atom": 5.41, "band_gap_eV": 0.0, "states_at_fermi_level_per_eV_per_atom": 0.78, "unenhanced_sommerfeld_coefficient_mJ_per_K2_per_mol_of_atoms": 1.83, "density_g_per_cm3": 18.15, "volume_Å3_per_atom": 15.68, "magnetic_order": "none", "formation_energy_with_spin_orbit_eV_per_atom": -0.254, "band_gap_with_spin_orbit_eV": 0.0, "states_at_fermi_level_with_spin_orbit_per_eV_per_atom": 0.7, "dimensions_of_bonding": 3, "is_polar": false, "nearest_neighbours_Å": {"Pt–Cu": 2.73, "Pt–Pt": 2.73, "Pt–Sn": 2.81}, "neighbours": {"Pt1": "8 Pt at 2.73 Å and 4 Cu at 2.81 Å [cuboctahedron]", "Pt2": "8 Pt (4 at 2.81 and 4 at 2.83 Å) and 4 Sn at 2.89 Å [cuboctahedron]", "Pt3": "4 Sn at 2.81 Å and 8 Pt (4 at 2.83 and 4 at 2.87 Å) [cuboctahedron]", "Pt4": "8 Pt (2 at 2.73, 4 at 2.81 and 2 at 2.87 Å), 2 Cu at 2.73 Å and 2 Sn at 2.82 Å [cuboctahedron]", "Cu": "12 Pt (8 at 2.73 and 4 at 2.81 Å) [cuboctahedron]", "Sn": "12 Pt (4 at 2.81, 4 at 2.82 and 4 at 2.89 Å) [cuboctahedron]"}, "shortest_distances_of_other_pairs_Å": {"Cu–Sn": 3.87, "Cu–Cu": 3.97, "Sn–Sn": 3.97}, "lowest_mixture_of_other_formulas": [{"formula": "Pt3Sn", "space_group": "Pm-3m", "share_of_atoms": 0.667, "formation_energy_eV_per_atom": -0.393, "structure_is_from": "the Materials Project"}, {"formula": "Pt3Cu", "space_group": "Cmmm", "share_of_atoms": 0.333, "formation_energy_eV_per_atom": -0.141, "structure_is_from": "Alexandria"}], "energy_above_that_mixture_meV_per_atom": 24}, "structure": {"cell": {"a": 3.972, "c": 11.927}, "sites": [["Pt", "1a", 0, 0, 0], ["Pt", "2e", 0, 0.5, 0.5], ["Pt", "2g", 0, 0, 0.3306], ["Pt", "4i", 0, 0.5, 0.1571], ["Cu", "1c", 0.5, 0.5, 0], ["Sn", "2h", 0.5, 0.5, 0.3244]], "relaxed_in": "r²SCAN", "before_relaxation": {"source": "a calculated one from the Alexandria database", "space_group": "P4/mmm", "cell": {"a": 4.016, "c": 12.011}, "sites": [["Pt", "1a", 0, 0, 0], ["Pt", "2e", 0, 0.5, 0.5], ["Pt", "2g", 0, 0, 0.3307], ["Pt", "4i", 0, 0.5, 0.157], ["Cu", "1c", 0.5, 0.5, 0], ["Sn", "2h", 0.5, 0.5, 0.3243]]}}, "notes_on_the_results": {"notes": ["The relaxed crystal is itself among the listed phases, one from Alexandria.", "No lower state came from starting with parallel or opposed spins."]}, "run_times": {"relaxation_and_ground_state": ["The learned potential PET-MAD, first guess at the structure, which DFT may not use (12 atoms): 11 s on 4 vCPUs (AMD EPYC).", "Our DFT code, r²SCAN single point, 16 runs (12 atoms): from 6 s (196 k-points, light settings) to 36 s (243 k-points, spin-polarised, light settings) on 4 vCPUs, summing to 5.0 min.", "Our DFT code, r²SCAN single point, 4 runs (spin-polarised, light settings): from 11 s to 30 s (both of those: 12 atoms, 243 k-points) on 16 vCPUs, summing to 85 s.", "Our DFT code, r²SCAN relaxation (12 atoms, 196 k-points, 5 steps): 12 s on 16 vCPUs (Intel Xeon).", "Our DFT code, r²SCAN single point with band energies (12 atoms, 256 k-points, bands at 126 k-points): 12 s on 16 vCPUs (AMD EPYC).", "Our DFT code, r²SCAN single point with density of states (12 atoms, 150 k-points, 1,200-point k-mesh for the density of states): 21 s on 16 vCPUs (Intel Xeon).", "Our DFT code, r²SCAN+SOC single point with density of states (12 atoms, 150 k-points, 1,200-point k-mesh for the density of states): 40 s on 16 vCPUs (AMD EPYC).", "Together these used 66 vCPU-minutes."]}}